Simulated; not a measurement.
{"formula": "Zn2Ga6Sn", "space_group": "P4/mmm", "property": "Bader charges", "method": {"name": "r²SCAN, with Bader's analysis of the density", "program": "our DFT code", "known_error": "In our tests on over 100 crystals, our DFT code's and VASP's mean charges of an element differed by 0.01 e in the median, and by about 0.3 e at most, in perchlorates, where our DFT code's match a calculation with all the electrons."}, "notes": ["A Bader charge is not an oxidation state: in a salt it's usually smaller, and in an alloy it also counts how the atoms share the space.", "Our own script averages the atoms' charges, and gives any maximum of the density on a bond between two like atoms of a non-metal or metalloid to those atoms.", "Electrons between the atoms, as in an electride, count as an atom's unless the density has a maximum there.", "The values leave out spin–orbit coupling.", "The remaining notes are on the crystal's structure and ground state.", "r²SCAN puts grey tin, the reference for Sn, about 0.1 eV per atom too far below white tin, the metal (against the real difference in Mehl et al., arXiv:2010.07168). So a metal's formation energy can be about 0.1 eV too high for each Sn atom, as our fit to measured intermetallics also finds, with a wide scatter. That changes its energy above the hull only where elemental Sn is a competing phase."], "structure": {"cell": {"a": 3.928, "c": 10.706}, "sites": [["Zn", "2g", 0, 0, 0.384], ["Ga", "1a", 0, 0, 0], ["Ga", "1c", 0.5, 0.5, 0], ["Ga", "4i", 0, 0.5, 0.2141], ["Sn", "1d", 0.5, 0.5, 0.5]], "relaxed_in": "r²SCAN", "starting_structure": "a calculated one from the Alexandria database"}, "values": {"mean_charges_e": {"Zn": -0.05, "Ga": -0.01, "Sn": 0.17}, "mean_basin_volumes_Å3": {"Zn": 16.2, "Ga": 17.9, "Sn": 25.6}}, "ground_state": {"method": "r²SCAN", "program": "our DFT code", "energy_above_hull_meV_per_atom": 145, "magnetic_order": "none"}, "run_times": {"this_property": ["Our DFT code, r²SCAN single point with Bader charges (9 atoms, 588 k-points): 38 s on 4 vCPUs (Intel Xeon)."]}}